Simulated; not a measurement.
{"formula": "Sr3ScRhO6", "space_group": "R-3c", "property": "vacancy", "of": {"defect": "Sc vacancy", "charge": 0}, "method": {"name": "r²SCAN supercell, relaxed in a fixed cell", "program": "dft", "known_error": "In 25 pure metals the vacancy's energy was 0.3 eV from the measured one on average and up to 1.1 eV off, and five vacancies other than O's in compounds with a gap were 0.2 to 1.1 eV too low; no alloy or metallic compound was checked, and of magnetic compounds only two oxides, whose O vacancies were 0.3 and 0.9 eV too high."}, "notes": ["It is in a supercell of 88 atoms that repeats every 11.0 Å.", "In the compound the chemical potential of Sc is at most its element's, and wherever it is lower, the vacancy costs less by as much.", "Only the neutral defect was calculated, though in a crystal with a gap a charged one may cost less.", "The remaining notes are on the crystal's structure and ground state.", "In our tests on compounds of Rh, Ir, Pd, Pt or Au with oxygen or a halogen, the gap in r²SCAN was typically 30 to 50% narrower than HSE06's, which may itself be too wide."], "caution": "Some of these results are doubtful; see the notes after them.", "structure": {"cell": {"a": 9.681, "c": 11.036}, "sites": [["Sr", "18e", 0.3695, 0, 0.25], ["Sc", "6a", 0, 0, 0.25], ["Rh", "6b", 0, 0, 0], ["O", "36f", 0.0206, 0.1733, 0.381]], "relaxed_in": "r²SCAN", "starting_structure": "a calculated one from the Materials Project"}, "values": {"formation_energy_with_its_atom_put_in_its_element_eV": 9.71, "the_same_with_no_atom_moved_eV": 11.94, "element_as": "hcp Sc (space group P6_3/mmc, ferromagnetic in r²SCAN, unlike the real metal; the moments lower that metal by about 40 meV per Sc atom)", "change_of_net_moment_muB": 2.9}, "ground_state": {"method": "r²SCAN", "program": "dft", "energy_above_hull_meV_per_atom": 0, "magnetic_order": "none"}, "notes_on_the_results": {"notes": ["Relaxing moves the nearest atoms: 6 O by 0.22 Å outwards on average.", "The crystal's gap in r²SCAN is 2.76 eV, and the vacancy leaves 3.0 empty states about 0.2 eV above the valence band. Further empty levels lie down to about 0.3 eV under the conduction band.", "Many real oxides, nitrides and halides trap a hole on one or two anions beside a cation's vacancy, and a functional without exact exchange tends to spread it. So such a vacancy's empty levels may lie much deeper in the gap, and nothing here shows that it is a shallow acceptor.", "A learned potential (PET-OMat) gave DFT its first guess, and found no other low minimum by pushing the atoms around this vacancy. Four further starting structures for DFT had a new bond between two of the vacancy's anions, or one anion moved into the empty site. One of the first kind gave the lowest form, though those anions moved apart again. Also relaxed: the same site from its first guess, 0.09 eV higher (its largest move is O's 0.25 Å); the same site from a starting structure with bonded anions, 2.59 eV higher (its largest move is O's 0.88 Å and its shortest new contact is O–O at 1.46 Å)."]}, "run_times": {"this_property": ["The learned potential PET-OMat, relaxations of a supercell with a vacancy (87 atoms, 1 defect position): 40 s on 16 vCPUs (AMD EPYC).", "r²SCAN relaxation in a fixed cell, 11 runs (4 k-points): from 23 s (87 atoms, 5 steps) to 2.8 min (87 atoms, spin-polarised, 12 steps) on 16 vCPUs (AMD EPYC), summing to 14 min.", "r²SCAN single point, 16 runs (87 atoms, spin-polarised): from 28 s (4 k-points) to 2.4 min (3×3×3 k-mesh) on 16 vCPUs (AMD EPYC), summing to 14 min.", "r²SCAN single point, 2 runs (22 atoms): 9 s (16 k-points) and 16 s (108 k-points) on 4 vCPUs (AMD EPYC).", "Together these used 7.7 vCPU-hours.", "Its runs, timed or not, include those on the perfect crystal, but not any shared ones behind its element's energy."]}}